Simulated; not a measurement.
{"formula": "Y2S3", "space_group": "Pnma", "property": "dielectric response", "method": {"name": "r²SCAN perturbation theory, at 0 K", "program": "dft", "known_error": "In our tests against measurements, in r²SCAN, electronic permittivities of main-group and closed-shell compounds were typically 4% too high (65 crystals), and static ones under 20 were 4% off (85, mostly measured at room temperature)."}, "notes": ["In our tests on crystals that have gaps under 1.5 eV and no Pb or Bi, the electronic permittivity was up to 40% off.", "The indices and the reflectance, at normal incidence, hold well below the gap and above the vibrations, and the polarisability is by Clausius and Mossotti's relation. A single permittivity is a mean over directions, and the single index and the reflectance follow from the mean electronic permittivity. The principal indices are listed lowest first, and the birefringence is their spread.", "Tensors have x along a and y in the plane of a and b, and a Born tensor is that of the atom at its site's listed position, with a row for each direction of the field. An element's sites are numbered in the structure's order.", "The listed frequencies are harmonic, at Γ and transverse, with each degenerate set given once. Stability away from Γ wasn't calculated.", "The remaining notes are on the crystal's structure and ground state.", "A real form can lie above another if it is made at high pressure or temperature. DFT can also misrank two forms, as r²SCAN puts rutile above anatase, and hcp Co above bcc."], "caution": "Some of these results are doubtful; see the notes after them.", "structure": {"cell": {"a": 10.638, "b": 3.872, "c": 10.512}, "sites": [["Y", "4c", 0.0099, 0.25, 0.1869], ["Y", "4c", 0.1916, 0.25, 0.5046], ["S", "4c", 0.1188, 0.25, 0.9445], ["S", "4c", 0.273, 0.25, 0.1949], ["S", "4c", 0.4535, 0.25, 0.8729]], "relaxed_in": "r²SCAN", "starting_structure": "a calculated one from the Materials Project"}, "values": {"static_permittivity": 17.2, "electronic_permittivity": 7.17, "ionic_permittivity": 10.0, "refractive_index": 2.68, "principal_refractive_indices": [2.636, 2.673, 2.723], "birefringence": 0.087, "reflectance_below_the_gap": 0.208, "electronic_polarisability_Å3_per_formula_unit": 17.4, "static_permittivity_tensor": [[17.0, 0, 0], [0, 16.5, 0], [0, 0, 18.2]], "electronic_permittivity_tensor": [[7.14, 0, 0], [0, 6.95, 0], [0, 0, 7.41]], "born_charges_e": [{"site": "Y1", "mean": 3.9, "tensor": [[4.15, 0, 0.1], [0, 3.59, 0], [-0.37, 0, 3.96]]}, {"site": "Y2", "mean": 3.82, "tensor": [[3.56, 0, 0.04], [0, 4.19, 0], [-0.19, 0, 3.71]]}, {"site": "S1", "mean": -2.49, "tensor": [[-2.44, 0, -0.39], [0, -2.77, 0], [-0.43, 0, -2.26]]}, {"site": "S2", "mean": -2.63, "tensor": [[-3.04, 0, -0.06], [0, -2.11, 0], [-0.06, 0, -2.75]]}, {"site": "S3", "mean": -2.59, "tensor": [[-2.23, 0, 0.54], [0, -2.89, 0], [0.24, 0, -2.66]]}], "infrared_active_frequencies_cm-1": [79, 101, 118, 135, 151, 155, 168, 186, 191, 193, 210, 216, 223, 235, 236, 239, 252, 282, 299, 305, 324, 342], "permittivity_that_each_adds": [0.19, 0.0, 0.01, 0.02, 0.05, 0.67, 0.13, 1.38, 0.14, 1.28, 1.04, 2.34, 0.12, 0.26, 0.48, 1.68, 0.09, 0.01, 0.03, 0.12, 0.01, 0.0], "other_optical_frequencies_cm-1": [61, 78, 95, 96, 97, 98, 103, 106, 106, 120, 154, 161, 172, 176, 178, 178, 188, 197, 220, 227, 231, 233, 238, 246, 247, 248, 253, 255, 258, 269, 277, 287, 314, 330, 337], "highest_polar_longitudinal_frequency_cm-1": 342}, "measured": ["Measured on Y2S3 (P21/m): refractive index 2.61 (at 589 nm).", "Measured on Y2S3 (P21/m): refractive index 2.61 (at 589 nm, only one index listed)."], "ground_state": {"method": "r²SCAN", "program": "dft", "energy_above_hull_meV_per_atom": 17, "magnetic_order": "none"}, "notes_on_the_results": {"notes": ["The k-mesh may be coarse for the vibrations. It wasn't refined further, since a small error in their forces would change the static permittivity by under 4%.", "The least direct gap is only 0.99 eV in r²SCAN, whose gaps are usually too narrow, so the electronic permittivity and the figures that follow from it may be too large. In our tests r²SCAN's ε∞ was 7% above measurement in GaAs, but 29% in Cu₂O, whose band edge has d states.", "Of the 10.0 that the ions add to the mean permittivity, 2.34 comes from the vibration at 216 cm⁻¹ (kinetic energy 68% S and 32% Y), 1.68 from that at 239 cm⁻¹ (79% S and 21% Y) and 1.38 from that at 186 cm⁻¹ (80% S and 20% Y). The lowest vibration that adds 0.1 or more is at 79 cm⁻¹ (72% Y and 28% S), and adds 0.19. The polar vibrations' mean frequency, weighted by what each adds and taken over inverse squares, is 194 cm⁻¹.", "The lowest optical vibration's kinetic energy is 80% Y and 20% S, and the highest one's 97% S.", "The structure's symmetry forbids piezoelectricity.", "The remaining notes are on the crystal's structure and ground state.", "The crystal lies 17 meV per atom above another structure of this formula, one built by analogy with a form of Tm₂S₃, in space group Ia-3.", "Another structure of this formula, a measured one (COD 4030479) in space group P2_1/m, lies 7 meV per atom below the crystal.", "At its size, the gap in r²SCAN is typically 20 to 40% too narrow, by our tests, and can be under half the real one."]}, "run_times": {"this_property": ["r²SCAN DFPT Γ-point phonons, permittivity and Born charges with their ground state (20 atoms, 72 k-points, further k-points of its own for the field's response): 2.7 min on 16 vCPUs (AMD EPYC)."]}}